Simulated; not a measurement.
{"formula": "MgNi2O4", "space_group": "I4_1/a", "property": "magnetic ground state among collinear orders", "method": {"name": "r²SCAN", "program": "dft", "known_error": "On insulators without a U in our tests, it told rightly whether a magnet has a net moment or is an antiferromagnet in 124 of 135, missed measured ordered moments by 0.4 μB on average, and gave an order to 9 of 22 that really have none. Its competing phases and elements may have used one too. Put on one zero, their energies agreed within 0.13 meV per atom in nine of ten, but about one magnetic run in fifty ended in another state."}, "notes": ["The moments are spins alone, and a site's is that within a sphere whose radius is about 0.4 of its atom's shortest bond."], "caution": "Some of these results are doubtful; see the notes after them.", "values": {"magnetic_order": "ferromagnetic", "kind_of_order_is_decided_in_this_method": true, "net_moment_μB_per_formula_unit": 2.0, "magnetisation_T": 0.34, "site_moments_μB": {"Ni": 0.84, "O": 0.06}, "list_of_orders": [{"order": "parallel spins", "energy_meV_per_magnetic_atom": 0}, {"order": "spins opposed in half of the Ni–Ni pairs at 2.89 Å and none at 2.93 Å", "energy_meV_per_magnetic_atom": 2.6}, {"order": "spins opposed in 1/4 of the Ni–Ni pairs at 2.89 Å and 1/4 at 2.93 Å", "energy_meV_per_magnetic_atom": 3.2}, {"order": "spins opposed in 1/4 of the Ni–Ni pairs at 2.89 Å and half at 2.93 Å", "energy_meV_per_magnetic_atom": 5.0}, {"order": "spins opposed in all of the Ni–Ni pairs at 2.89 Å and none at 2.93 Å", "energy_meV_per_magnetic_atom": 6.7}]}, "structure": {"origin_choice": 2, "cell": {"a": 5.855, "c": 8.057}, "sites": [["Mg", "4a", 0, 0.25, 0.125], ["Ni", "8d", 0, 0, 0.5], ["O", "16f", 0.0269, 0.0217, 0.7334]], "relaxed_in": "r²SCAN", "starting_structure": "a calculated one from the Materials Project"}, "ground_state": {"method": "r²SCAN", "program": "dft", "energy_above_hull_meV_per_atom": 22}, "notes_on_the_results": {"notes": ["By their coarse meshes of k-points, the list's energies can be several meV off.", "The crystal lies 22 meV per atom above another structure of this formula, one from our own calculations in space group Imma.", "This is the lowest state found from ten collinear starts. The list's distances and energies, per Ni, are from rougher runs with fewer k-points, on the structure relaxed from parallel spins. With the two compared states relaxed and with the full k-points, the best other state lies 2.3 meV per Ni higher. The gap depends on the magnetic order: on the k-points of the final runs in r²SCAN, an order with opposed spins at +2.3 meV per Ni has a gap about 0.4 eV wider than the given order's. The list leaves out further states, from +5.2 up.", "Without a U, the gap in r²SCAN of a compound with moments on an open d shell can be several times too narrow."]}}